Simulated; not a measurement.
{"material": "amorphous Hf₉₁Sc₉ oxynitride with 44% N", "family": "amorphous high-κ oxides", "design": {"base": "Hf", "second": "Sc", "second_percent": 9, "third": null, "third_percent": 0, "fourth": null, "fourth_percent": 0, "nitrogen": 44}, "nominal_atomic_percent": {"Hf": 34.97, "N": 27.09, "O": 34.48, "Sc": 3.46}, "method": "One cell of this glass, which learned potentials quenched from the melt and DFT then relaxed. One cell's values scatter about the glass's. Springs kept the hot anions from pairing. So fast a quench leaves more disorder than a real glass has, and the composition may really crystallise or unmix. VASP then calculated the cells in r²SCAN+rVV10 at one k-point, without spin. A cell counts as relaxed if no force is over 0.15 eV/Å. A learned potential proposes how the ions follow a strain or a field, and directions in which it slides are pinned. That can leave one cell's modulus a fifth too high. The moduli are Voigt's averages, an upper bound. Neighbours are counted within 1.32 times the cation's usual distance to its three nearest anions, and their means are over the cations. The mean bond length averages each kind of bond's median. The formation energy is from the elements' crystals and molecules, whose runs had their own cutoff and k-meshes, with no correction. The electrons' responses are plain r²SCAN's. The spectrum is of independent electrons on a finer mesh, with the empty bands raised by HSE06's shift. Tauc's line is fitted where α is 30,000 to 200,000 per cm, and no gap is given where it ends well below the cells' lowest transitions. The index is at 633 nm, from ε∞ in a finite field, with that spectrum's dispersion.", "check_against_measurements": {"summary": "Against measurements on dense films and bulk glasses of oxides and oxynitrides, this method's mean error, and its root-mean-square error in a change, were: density 1% low and 5% (45 cases); Young's modulus 18% low and 21% (29 cases); index 1% high and 3% (34 cases); dielectric constant κ 3% low and 37% (76 cases); Tauc gap 13% low and 23% (31 cases, and 1 with no value). Over amorphous materials of all sorts, they were 1% high and 2% for 50 bond lengths, and 1% high and 13% for 53 coordination numbers. No formation energy or thermal conductivity was compared.", "properties": {"density": {"bar": "met", "least_change_taken_as_resolved": "12%"}, "Young's modulus": {"bar": "missed, with an error in a change of 21% (23% among films), against a bar of 11% and 64% for predicting no change", "least_change_taken_as_resolved": "26%"}, "refractive index": {"bar": "missed, with an error in a change of 4.1% among films, against a bar of 3.5% and 19% for predicting no change", "least_change_taken_as_resolved": "7%"}, "dielectric constant κ": {"bar": "missed, with an error in a change of 37% (45% among films), against a bar of 15% and 90% for predicting no change", "least_change_taken_as_resolved": "57%"}, "Tauc gap": {"bar": "missed, with an error in a change of 23%, against a bar of 9% and 39% for predicting no change", "least_change_taken_as_resolved": "26%"}, "mean bond length": {"bar": "missed, with an error in a change of 2.7% among films, against a bar of 2% and 22% for predicting no change", "least_change_taken_as_resolved": "4%"}, "mean coordination number": {"bar": "missed, with an error in a change of 13% (15% among films), against a bar of 10% and 69% for predicting no change", "least_change_taken_as_resolved": "17%"}}}, "atoms_in_the_cell": {"Hf": 36, "N": 28, "O": 36, "Sc": 4}, "density_g_per_cm3": 9.756, "youngs_modulus_gpa": 171.061, "mean_coordination": 5.95, "mean_bond_length_angstrom": 2.137, "formation_energy_ev_per_atom": -2.849, "bulk_modulus_gpa": 131.035, "shear_modulus_gpa": 66.695, "failures": [], "structure_from_the_learned_potential": {"cubic_cell_side_angstrom": 10.885, "positions_angstrom": {"Hf": [[3.434, 2.006, 4.127], [2.524, 9.909, 4.715], [8.974, 3.052, 1.25], [10.805, 9.02, 9.74], [0.579, 1.667, 2.927], [0.063, 9.846, 6.692], [6.751, 4.854, 4.5], [5.649, 5.424, 8.134], [8.242, 7.975, 8.001], [2.263, 9.456, 1.354], [9.766, 4.262, 4.531], [6.489, 2.24, 2.759], [7.439, 10.51, 10.881], [8.846, 0.72, 4.873], [3.984, 6.892, 2.324], [6.392, 2.491, 10.142], [10.82, 6.638, 1.909], [0.849, 2.394, 6.282], [2.303, 6.636, 10.185], [5.76, 10.14, 2.564], [5.932, 2.45, 6.494], [3.642, 1.533, 0.973], [8.918, 0.81, 8.071], [3.372, 3.5, 9.042], [7.378, 7.341, 2.235], [8.905, 4.07, 7.783], [1.705, 6.922, 4.492], [9.956, 9.871, 1.893], [3.725, 4.846, 5.724], [0.629, 1.669, 9.927], [5.686, 4.896, 0.73], [5.137, 8.448, 10.227], [8.407, 5.926, 10.286], [3.287, 0.377, 8.183], [9.494, 7.66, 4.828], [5.759, 7.717, 5.166]], "N": [[4.03, 0.338, 2.939], [4.29, 9.572, 8.615], [1.349, 7.784, 8.772], [7.596, 1.498, 0.937], [0.87, 8.685, 5.08], [10.289, 0.856, 6.501], [1.791, 0.98, 4.794], [4.45, 3.762, 7.281], [7.583, 5.983, 8.343], [9.461, 9.706, 8.129], [3.45, 7.975, 0.505], [4.693, 0.864, 6.82], [9.857, 2.383, 8.954], [6.476, 6.863, 0.293], [7.68, 4.049, 10.853], [5.557, 8.23, 3.099], [7.665, 6.821, 4.322], [8.053, 3.998, 5.779], [5.272, 2.815, 1.209], [10.676, 4.181, 6.529], [7.995, 3.557, 3.052], [5.115, 4.27, 9.766], [10.692, 6.123, 4.146], [5.579, 5.881, 6.015], [2.457, 2.532, 2.439], [5.455, 10.182, 0.547], [5.293, 3.175, 4.54], [0.526, 8.48, 0.857]], "O": [[9.543, 0.641, 2.963], [2.135, 5.074, 8.858], [3.71, 6.23, 4.206], [0.812, 10.766, 9.012], [7.508, 0.908, 6.519], [6.83, 8.685, 6.584], [2.261, 6.24, 6.362], [0.815, 5.689, 0.305], [5.846, 5.66, 2.651], [2.157, 10.07, 6.871], [9.242, 7.729, 9.839], [0.948, 10.529, 2.585], [9.574, 8.124, 2.788], [4.299, 6.887, 8.8], [7.016, 3.132, 8.16], [9.99, 5.25, 9.027], [10.749, 3.851, 2.425], [9.814, 7.294, 6.81], [2.727, 8.474, 3.169], [7.761, 9.412, 1.788], [1.855, 6.136, 2.559], [10.723, 1.817, 0.893], [9.262, 9.702, 5.166], [4.011, 8.702, 5.654], [4.292, 1.645, 9.681], [1.94, 2.129, 8.082], [3.644, 5.332, 0.951], [10.376, 2.349, 4.533], [7.07, 0.709, 9.146], [2.329, 3.503, 5.207], [2.188, 2.92, 10.72], [9.536, 10.336, 10.878], [2.326, 0.188, 0.192], [6.921, 9.053, 9.265], [6.939, 0.52, 3.794], [8.952, 6.053, 1.425]], "Sc": [[6.049, 10.288, 7.641], [1.82, 4.26, 1.463], [0.537, 5.871, 7.71], [3.119, 8.195, 7.516]]}}, "structure_relaxed_by_dft": {"cubic_cell_side_angstrom": 10.883, "positions_angstrom": {"Hf": [[3.452, 2.012, 4.106], [2.507, 9.905, 4.723], [8.992, 3.166, 1.221], [10.778, 9.035, 9.776], [0.62, 1.524, 2.934], [0.047, 9.809, 6.743], [6.765, 4.84, 4.49], [5.626, 5.485, 8.13], [8.208, 8.009, 7.987], [2.255, 9.409, 1.371], [9.783, 4.255, 4.568], [6.522, 2.217, 2.688], [7.509, 10.515, 10.865], [8.845, 0.708, 4.848], [3.973, 6.863, 2.329], [6.403, 2.471, 10.099], [10.764, 6.387, 2.028], [0.858, 2.383, 6.271], [2.24, 6.672, 10.25], [5.784, 10.13, 2.552], [5.93, 2.456, 6.477], [3.648, 1.494, 0.946], [8.898, 0.872, 8.034], [3.362, 3.517, 9.038], [7.37, 7.316, 2.234], [8.913, 4.086, 7.801], [1.733, 6.942, 4.527], [9.976, 9.739, 1.943], [3.722, 4.829, 5.697], [0.631, 1.655, 9.956], [5.67, 4.866, 0.705], [5.14, 8.478, 10.228], [8.354, 5.974, 10.273], [3.279, 0.402, 8.148], [9.47, 7.66, 4.849], [5.693, 7.674, 5.146]], "N": [[4.058, 0.361, 2.891], [4.28, 9.605, 8.63], [1.312, 7.806, 8.765], [7.634, 1.529, 0.9], [0.861, 8.691, 5.094], [10.28, 0.852, 6.466], [1.82, 0.983, 4.796], [4.45, 3.776, 7.265], [7.585, 5.991, 8.308], [9.387, 9.766, 8.173], [3.468, 7.97, 0.529], [4.683, 0.865, 6.772], [9.86, 2.391, 8.996], [6.482, 6.856, 0.268], [7.658, 4.059, 10.798], [5.565, 8.219, 3.076], [7.648, 6.8, 4.323], [8.065, 3.944, 5.781], [5.261, 2.805, 1.171], [10.685, 4.175, 6.537], [7.995, 3.552, 3.033], [5.12, 4.268, 9.728], [10.719, 6.126, 4.248], [5.602, 5.836, 6.014], [2.434, 2.505, 2.427], [5.502, 10.231, 0.534], [5.285, 3.187, 4.523], [0.546, 8.416, 0.859]], "O": [[9.577, 0.556, 2.959], [2.148, 5.117, 8.904], [3.796, 6.33, 4.274], [0.778, 10.763, 8.977], [7.481, 0.885, 6.471], [6.778, 8.657, 6.575], [2.279, 6.229, 6.379], [0.805, 5.659, 0.33], [5.824, 5.646, 2.638], [2.139, 10.087, 6.871], [9.201, 7.77, 9.849], [0.969, 10.429, 2.67], [9.555, 7.983, 2.791], [4.312, 6.941, 8.791], [7.065, 3.066, 8.14], [9.99, 5.299, 9.014], [10.685, 4.193, 2.374], [9.846, 7.418, 6.843], [2.741, 8.466, 3.178], [7.787, 9.37, 1.77], [1.912, 6.095, 2.614], [10.768, 1.978, 0.965], [9.239, 9.69, 5.149], [3.983, 8.704, 5.676], [4.281, 1.645, 9.666], [1.923, 2.137, 8.078], [3.616, 5.337, 0.901], [10.426, 2.364, 4.455], [7.061, 0.682, 9.138], [2.318, 3.505, 5.177], [2.2, 2.899, 10.705], [9.614, 10.387, 0.088], [2.236, 0.184, 0.233], [6.897, 9.05, 9.258], [6.957, 0.515, 3.754], [8.881, 5.998, 1.406]], "Sc": [[6.045, 10.295, 7.618], [1.848, 4.231, 1.442], [0.554, 5.895, 7.727], [3.106, 8.21, 7.543]]}}, "run_times": ["melt and quench on the learned potential PET-MAD-S 1.6 (with VASP's single points, to correct its pressure), 6 runs (99 to 104 atoms): 7,464 to 16,432 s each on 4 vCPUs (AMD EPYC).", "r²SCAN+rVV10 relaxation in VASP, 6 runs (99 to 104 atoms): 815 to 1,812 s each on 16 vCPUs (AMD EPYC, Intel Xeon).", "r²SCAN response to a field in VASP, 4 runs (99 to 104 atoms): 2,470 to 3,361 s each on 16 vCPUs (AMD EPYC).", "r²SCAN+rVV10 force constants in VASP, 4 runs (99 to 104 atoms): 799 to 1,242 s each on 16 vCPUs (AMD EPYC).", "r²SCAN+rVV10 elastic constants in VASP, 6 runs (99 to 104 atoms): 1,157 to 3,549 s each on 16 vCPUs (AMD EPYC, Intel Xeon).", "HSE06 levels in VASP, 4 runs (99 to 104 atoms): 337 to 541 s each on 16 vCPUs (AMD EPYC).", "r²SCAN optical spectrum in VASP, 4 runs (99 to 104 atoms): 755 to 1,254 s each on 16 vCPUs (AMD EPYC, Intel Xeon)."]}